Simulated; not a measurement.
{"formula": "C16H20N2", "space_group": "P2_1/c", "property": "band gap under pressure", "method": {"name": "r²SCAN+rVV10, from cells of slightly less and more volume with the shape and atoms relaxed, at 0 K", "program": "dft", "known_error": "In our tests of r²SCAN on nine mostly stiff crystals without moments, the gap's dE/d ln V was on average 1.0 eV from the measured one and its dE/dP 7 meV per GPa, though a soft crystal's error per GPa can be many times that."}, "notes": ["Its molecules, chains or layers are only weakly bound to one another, so the modulus, and any slope per GPa, is rough.", "The remaining notes are on the crystal's structure and ground state.", "In a crystal of molecules, the gap in r²SCAN+rVV10 was typically 35 to 45% narrower than by G₀W₀ in our tests."], "values": {"gap_slope_with_pressure_meV_per_GPa": -90.6, "gap_slope_with_log_volume_eV": 1.09, "least_direct_gap_slope_with_log_volume_eV": 1.06, "hydrostatic_bulk_modulus_GPa": 12.0}, "structure": {"cell": {"a": 6.262, "b": 9.928, "c": 10.252, "beta": 91.95}, "sites": [["C", "4e", 0.0376, 0.1864, 0.2878], ["C", "4e", 0.0444, 0.1947, 0.1524], ["C", "4e", 0.1073, 0.6236, 0.422], ["C", "4e", 0.1146, 0.6087, 0.152], ["C", "4e", 0.2614, 0.5458, 0.3639], ["C", "4e", 0.2686, 0.5356, 0.2268], ["C", "4e", 0.4109, 0.6036, 0.7489], ["C", "4e", 0.4331, 0.0559, 0.5305], ["H", "4e", 0.1053, 0.6274, 0.5275], ["H", "4e", 0.1518, 0.2432, 0.3479], ["H", "4e", 0.1162, 0.6076, 0.0464], ["H", "4e", 0.1645, 0.2557, 0.1071], ["H", "4e", 0.2732, 0.0557, 0.4847], ["H", "4e", 0.3207, 0.5276, 0.6924], ["H", "4e", 0.3005, 0.6556, 0.8112], ["H", "4e", 0.3744, 0.0096, 0.9253], ["H", "4e", 0.4738, 0.678, 0.681], ["H", "4e", 0.5044, 0.1538, 0.509], ["N", "4e", 0.4204, 0.0432, 0.6705]], "relaxed_in": "r²SCAN+rVV10", "starting_structure": "a measured one from the Crystallography Open Database"}, "ground_state": {"method": "r²SCAN+rVV10", "program": "dft", "energy_above_hull_meV_per_atom": 145, "band_gap_eV": 3.0, "magnetic_order": "none"}, "notes_on_the_results": {"notes": ["With 2% less and more volume (steps of 0.02 in ln V), and the shape and atoms relaxed, the pressure changes by +0.26 and −0.22 GPa, which is a bulk modulus of 12.0 GPa. Each 1% of volume changes a by 0.27%, b by 0.50% and c by 0.23%, and the angles too.", "The r²SCAN+rVV10 gap changes by −22 meV when squeezed and by +22 meV when stretched, so dE/d ln V is 1.09 eV and dE/dP is −90.6 meV per GPa.", "The least direct gap changes by −21 meV when squeezed and by +21 meV when stretched, so its dE/d ln V is 1.06 eV and its dE/dP is −88.3 meV per GPa.", "The remaining notes are on the crystal's structure and ground state.", "Its volume ends 7% smaller than in the measured structure from which it began. The calculation leaves out thermal and zero-point expansion."]}, "run_times": {"this_property": ["r²SCAN+rVV10 relaxation in a fixed cell, 7 runs (76 atoms, 60 k-points): from 21 s (2 steps) to 99 s (9 steps) on 16 vCPUs (Intel Xeon), summing to 7.1 min.", "r²SCAN+rVV10 single point with band energies, 3 runs (76 atoms, 16 k-points, bands at 73 k-points): 27 to 41 s each on 16 vCPUs (Intel Xeon), summing to 1.7 min.", "Together these used 2.3 vCPU-hours."]}}